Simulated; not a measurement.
{"material": "amorphous Si₅₉Ge₃₂B₉ oxide", "family": "silicate glasses and oxynitrides", "design": {"base": "Si", "second": "B", "second_percent": 9, "third": "Ge", "third_percent": 32, "fourth": null, "fourth_percent": 0, "nitrogen": 0}, "nominal_atomic_percent": {"B": 3.05, "Ge": 10.83, "O": 66.16, "Si": 19.97}, "method": "One cell of this glass, which learned potentials quenched from the melt and DFT then relaxed. One cell's values scatter about the glass's. Springs kept the hot anions from pairing. So fast a quench leaves more disorder than a real glass has, and the composition may really crystallise or unmix. VASP then calculated the cells in r²SCAN+rVV10 at one k-point, without spin. A cell counts as relaxed if no force is over 0.15 eV/Å. A learned potential proposes how the ions follow a strain or a field, and directions in which it slides are pinned. That can leave one cell's modulus a fifth too high. The moduli are Voigt's averages, an upper bound. Neighbours are counted within 1.32 times the cation's usual distance to its three nearest anions, and their means are over the cations. The mean bond length averages each kind of bond's median. The formation energy is from the elements' crystals and molecules, whose runs had their own cutoff and k-meshes, with no correction. The electrons' responses are plain r²SCAN's. The spectrum is of independent electrons on a finer mesh, with the empty bands raised by HSE06's shift. Tauc's line is fitted where α is 30,000 to 200,000 per cm, and no gap is given where it ends well below the cells' lowest transitions. The index is at 633 nm, from ε∞ in a finite field, with that spectrum's dispersion.", "check_against_measurements": {"summary": "Against measurements on dense films and bulk glasses of oxides and oxynitrides, this method's mean error, and its root-mean-square error in a change, were: density 1% low and 5% (45 cases); Young's modulus 18% low and 21% (29 cases); index 1% high and 3% (34 cases); dielectric constant κ 3% low and 37% (76 cases); Tauc gap 13% low and 23% (31 cases, and 1 with no value). Over amorphous materials of all sorts, they were 1% high and 2% for 50 bond lengths, and 1% high and 13% for 53 coordination numbers. No formation energy or thermal conductivity was compared.", "properties": {"density": {"bar": "met", "least_change_taken_as_resolved": "12%"}, "Young's modulus": {"bar": "missed, with an error in a change of 21% (23% among films), against a bar of 11% and 64% for predicting no change", "least_change_taken_as_resolved": "26%"}, "refractive index": {"bar": "missed, with an error in a change of 4.1% among films, against a bar of 3.5% and 19% for predicting no change", "least_change_taken_as_resolved": "7%"}, "dielectric constant κ": {"bar": "missed, with an error in a change of 37% (45% among films), against a bar of 15% and 90% for predicting no change", "least_change_taken_as_resolved": "57%"}, "Tauc gap": {"bar": "missed, with an error in a change of 23%, against a bar of 9% and 39% for predicting no change", "least_change_taken_as_resolved": "26%"}, "mean bond length": {"bar": "missed, with an error in a change of 2.7% among films, against a bar of 2% and 22% for predicting no change", "least_change_taken_as_resolved": "4%"}, "mean coordination number": {"bar": "missed, with an error in a change of 13% (15% among films), against a bar of 10% and 69% for predicting no change", "least_change_taken_as_resolved": "17%"}}}, "atoms_in_the_cell": {"B": 2, "Ge": 11, "O": 65, "Si": 20}, "density_g_per_cm3": 2.875, "youngs_modulus_gpa": 63.588, "mean_coordination": 3.939, "mean_bond_length_angstrom": 1.653, "formation_energy_ev_per_atom": -2.523, "static_dielectric_constant": 4.6, "refractive_index": 1.543, "tauc_gap_ev": 5.634, "bulk_modulus_gpa": 36.148, "shear_modulus_gpa": 26.345, "electronic_dielectric_constant": 2.351, "hse06_gap_between_levels_at_gamma_ev": 5.923, "failures": [], "structure_from_the_learned_potential": {"cubic_cell_side_angstrom": 11.226, "positions_angstrom": {"B": [[2.46, 3.372, 3.306], [8.4, 2.339, 5.553]], "Ge": [[2.61, 0.493, 10.26], [10.026, 4.701, 9.144], [9.422, 5.714, 3.412], [4.893, 1.982, 2.504], [0.009, 10.851, 4.085], [4.174, 3.111, 11.006], [9.327, 2.646, 2.778], [8.228, 2.487, 8.284], [4.624, 8.246, 5.6], [1.09, 3.374, 8.041], [0.343, 0.802, 1.424]], "O": [[1.371, 8.505, 7.192], [9.892, 0.078, 9.204], [2.902, 1.656, 6.515], [10.558, 7.723, 11.171], [1.082, 5.894, 0.816], [5.709, 9.28, 0.432], [9.51, 3.035, 9.333], [10.961, 2.308, 2.163], [10.236, 5.204, 4.851], [7.923, 7.784, 0.161], [10.12, 11.183, 0.903], [7.303, 3.973, 8.272], [3.065, 7.452, 5.468], [7.483, 0.998, 8.779], [4.029, 10.683, 10.13], [9.848, 5.443, 7.533], [3.242, 2.108, 9.877], [8.926, 7.736, 8.965], [0.698, 1.74, 8.458], [4.603, 7.949, 9.758], [7.782, 10.157, 10.294], [3.42, 9.302, 2.958], [6.712, 5.004, 5.268], [1.358, 10.787, 9.453], [1.11, 8.267, 1.922], [11.223, 10.658, 7.189], [4.5, 3.519, 5.474], [3.077, 8.905, 0.42], [7.873, 10.002, 1.676], [5.468, 3.964, 10.227], [0.987, 10.986, 2.659], [4.737, 9.896, 5.089], [2.996, 6.704, 8.027], [5.77, 7.354, 4.669], [0.171, 3.613, 6.576], [5.068, 8.181, 7.281], [0.342, 9.373, 4.909], [0.973, 6.088, 6.341], [10.304, 6.742, 2.369], [1.961, 2.926, 4.479], [10.009, 8.323, 6.653], [2.877, 0.315, 4.345], [9.568, 10.891, 3.53], [5.063, 0.31, 3.004], [9.242, 5.615, 10.394], [0.548, 4.482, 9.294], [7.655, 7.29, 6.559], [8.125, 9.804, 7.714], [5.385, 5.747, 8.328], [3.272, 4.45, 0.456], [8.145, 6.744, 3.956], [9.244, 2.428, 4.499], [8.264, 1.427, 2.074], [3.241, 2.54, 2.556], [5.112, 2.021, 0.787], [8.926, 4.312, 2.477], [1.748, 1.055, 0.471], [7.025, 2.464, 5.515], [5.878, 3.202, 3.309], [3.275, 6.769, 1.938], [2.68, 3.945, 7.602], [5.008, 2.995, 7.868], [2.135, 4.611, 2.866], [0.51, 0.933, 5.151], [8.994, 2.122, 6.758]], "Si": [[4.017, 10.56, 3.8], [5.753, 4.204, 8.669], [2.047, 1.44, 5.126], [8.931, 11.148, 2.038], [8.341, 10.845, 8.962], [0.141, 7.153, 1.242], [0.111, 9.216, 6.505], [4.37, 9.208, 10.751], [10.899, 5.127, 6.301], [2.483, 5.403, 1.487], [8.619, 8.255, 7.462], [7.098, 6.594, 5.176], [4.519, 7.121, 8.381], [0.154, 0.23, 8.574], [2.104, 7.139, 6.753], [6.025, 3.582, 4.894], [3.765, 3.008, 6.848], [7.315, 9.286, 0.333], [9.158, 7.24, 10.48], [2.733, 8.313, 1.874]]}}, "structure_relaxed_by_dft": {"cubic_cell_side_angstrom": 11.184, "positions_angstrom": {"B": [[2.464, 3.374, 3.285], [8.391, 2.3, 5.548]], "Ge": [[2.584, 0.506, 10.189], [9.997, 4.665, 9.138], [9.37, 5.697, 3.397], [4.902, 1.979, 2.463], [0.042, 10.8, 4.064], [4.156, 3.114, 10.929], [9.279, 2.632, 2.769], [8.206, 2.465, 8.277], [4.596, 8.232, 5.582], [1.114, 3.351, 8.03], [0.345, 0.817, 1.408]], "O": [[1.341, 8.451, 7.203], [9.82, 0.085, 9.173], [2.906, 1.645, 6.511], [10.498, 7.743, 11.127], [1.06, 5.895, 0.789], [5.656, 9.256, 0.46], [9.473, 2.999, 9.356], [10.919, 2.32, 2.15], [10.18, 5.158, 4.831], [7.857, 7.732, 0.172], [10.081, 11.133, 0.894], [7.32, 3.981, 8.244], [3.034, 7.447, 5.446], [7.405, 0.995, 8.758], [4.011, 10.658, 10.052], [9.813, 5.39, 7.515], [3.226, 2.121, 9.784], [8.878, 7.699, 8.933], [0.721, 1.715, 8.448], [4.577, 7.918, 9.743], [7.727, 10.103, 10.271], [3.418, 9.262, 2.965], [6.72, 4.966, 5.246], [1.324, 10.717, 9.436], [1.093, 8.248, 1.939], [11.152, 10.608, 7.163], [4.503, 3.486, 5.439], [3.028, 8.932, 0.419], [7.844, 9.933, 1.698], [5.458, 3.994, 10.184], [1.018, 10.956, 2.633], [4.769, 9.876, 5.066], [2.993, 6.662, 7.997], [5.712, 7.291, 4.659], [0.192, 3.566, 6.558], [5.029, 8.196, 7.269], [0.379, 9.319, 4.891], [0.967, 6.045, 6.304], [10.239, 6.723, 2.344], [1.965, 2.921, 4.46], [9.949, 8.28, 6.612], [2.897, 0.327, 4.334], [9.554, 10.838, 3.523], [5.068, 0.303, 2.955], [9.22, 5.592, 10.387], [0.567, 4.455, 9.289], [7.594, 7.254, 6.548], [8.06, 9.765, 7.686], [5.401, 5.755, 8.27], [3.239, 4.443, 0.415], [8.11, 6.745, 3.948], [9.232, 2.401, 4.491], [8.212, 1.405, 2.074], [3.256, 2.545, 2.536], [5.097, 2.008, 0.739], [8.849, 4.296, 2.469], [1.74, 1.106, 0.439], [7.013, 2.428, 5.507], [5.901, 3.182, 3.274], [3.269, 6.763, 1.888], [2.697, 3.943, 7.573], [5.033, 2.994, 7.835], [2.127, 4.611, 2.837], [0.524, 0.917, 5.145], [8.98, 2.079, 6.76]], "Si": [[4.03, 10.529, 3.779], [5.769, 4.216, 8.627], [2.052, 1.441, 5.118], [8.897, 11.091, 2.038], [8.269, 10.803, 8.939], [0.125, 7.151, 1.23], [0.101, 9.166, 6.483], [4.335, 9.196, 10.71], [10.859, 5.074, 6.276], [2.463, 5.4, 1.454], [8.565, 8.219, 7.434], [7.06, 6.563, 5.16], [4.506, 7.108, 8.356], [0.129, 0.218, 8.549], [2.086, 7.098, 6.733], [6.031, 3.549, 4.865], [3.78, 2.996, 6.826], [7.261, 9.238, 0.357], [9.106, 7.215, 10.451], [2.714, 8.304, 1.868]]}}, "run_times": ["melt and quench on the learned potential PET-MAD-S 1.6 (with VASP's single points, to correct its pressure), 6 runs (98 to 103 atoms): 6,222 to 13,692 s each on 4 vCPUs (AMD EPYC).", "r²SCAN+rVV10 relaxation in VASP, 6 runs (98 to 103 atoms): 489 to 1,273 s each on 16 vCPUs (AMD EPYC, Intel Xeon).", "r²SCAN response to a field in VASP, 4 runs (98 to 103 atoms): 2,041 to 2,635 s each on 16 vCPUs (AMD EPYC).", "r²SCAN+rVV10 force constants in VASP, 4 runs (98 to 103 atoms): 999 to 2,065 s each on 16 vCPUs (AMD EPYC).", "r²SCAN+rVV10 elastic constants in VASP, 6 runs (98 to 103 atoms): 1,487 to 3,022 s each on 16 vCPUs (AMD EPYC, Intel Xeon).", "HSE06 levels in VASP, 4 runs (98 to 103 atoms): 219 to 275 s each on 16 vCPUs (AMD EPYC).", "r²SCAN optical spectrum in VASP, 4 runs (98 to 103 atoms): 737 to 1,140 s each on 16 vCPUs (AMD EPYC).", "r²SCAN response to a field in VASP (again, by damped steps, as the Born charges had missed their sum rule) (100 atoms): 3,167 s on 16 vCPUs (AMD EPYC)."]}